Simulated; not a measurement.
{"guest": "Ni", "face": "θ-CuAl₂(001)", "about": "Ni in place of Al, from the face inwards. That bears on whether it gathers at the face of a growing film of CuAl2, or is buried in it. The face was cut from the crystal with a = 6.04, c = 4.87 Å, with Al outermost.", "method": "Plane-wave PAW DFT in VASP 6.6.1, with its usual datasets at 450 eV. rev-vdW-DF2 made the structures, from the proposals of the learned potential PET-MAD. RPBE, BEEF-vdW and r²SCAN+rVV10 are single points on those, with all lengths scaled to each one's own lattice. The face is an ideal one, in a small cell with no other defect, and energies are electronic unless they say otherwise. The slab is Al48Cu20, 11.9 Å thick with its lowest 24 atoms held, in a cell of 0.73 nm² by 25.7 Å. Its k-mesh is 3×3 for structures and 4×4 shifted for energies, which are extrapolated from a Gaussian smearing of 0.2 eV, and have a dipole correction. The slab's runs have no spin, and each state was tested for a magnet from one start in rev-vdW-DF2. Against rev-vdW-DF2's, lengths are +1.1% in RPBE, +0.4% in BEEF-vdW, -1.1% in r²SCAN+rVV10. The guest is counted from ferromagnetic solid Ni, and the atom that it replaces from solid Al, which needn't be in equilibrium with this compound.", "search": "One Al atom was replaced in each of 3 of its planes. At each site, PET-MAD relaxed 32 starts up to 1.5 Å off the site, and DFT the lowest one or two that stayed within 2.4 Å of it and left the other atoms on theirs. Any structure in which whole planes of the film had slid was set aside, even if lower, since these values are for the unfaulted film. The guest may be lower between the atoms, on top of the face, or where a neighbour has filled the site, none of which is sought here, and nor is any barrier.", "known_errors": ["Our check against measurements, mostly quoted ones, had only lone atoms in pure metals, with no halogen and only two on a lattice site. It added the interstitials' zero-point energies. For the deepest H's energy against the enthalpy of solution in the bulk, in 14 cases (H), rev-vdW-DF2 was off by a mean 0.11 eV (24% of their mean size), and by 21% in the changes between them, which met our mark. The first figure is 42% in RPBE, 52% in BEEF-vdW and 23% in r²SCAN+rVV10. For the face's state against the deepest, beside the enthalpy of segregation, in 15 cases (C, S, Si and H), rev-vdW-DF2 was off by a mean 0.29 eV (23% of their mean size), and by 56% in the changes between them, which missed our mark. The first figure is 25% in RPBE, 25% in BEEF-vdW and 30% in r²SCAN+rVV10. Those on a lattice site were off by 0.70 eV (50%) and 0.75 eV (79%), against measurements that we had marked beforehand as weak.", "In random samples, the differences between a case's states and tops moved by a mean 0.01 eV (1% of their mean size) and at most 0.10 eV, in 174 cases, with two more k-points each way in rev-vdW-DF2. Lone atoms' formation energies then moved by a mean 0.01 eV (1% of their mean size) and at most 0.14 eV, in 171 cases. The Bader charges' grid wasn't tested.", "Our DFT code, a second code with its own datasets, differed on the energies between states and tops by a mean 0.02 eV (1% of their mean size) and at most 0.14 eV, in 122 cases, and in r²SCAN+rVV10 by a mean 0.02 eV (1% of their mean size) and at most 0.15 eV, in 122 cases. It didn't repeat the formation energies.", "On lattice sites, a larger slab moved those differences in rev-vdW-DF2 by a mean 0.11 eV (13% of their mean size) and at most 0.53 eV, in 18 cases, and the formation energies by a mean 0.09 eV (5% of their mean size) and at most 0.59 eV, in 20 cases.", "Between the atoms, a larger slab moved those differences in rev-vdW-DF2 by a mean 0.08 eV (4% of their mean size) and at most 0.37 eV, in 9 cases, and the formation energies by a mean 0.05 eV (4% of their mean size) and at most 0.20 eV, in 9 cases.", "With three times the starts, on the same potential, 1 of 119 states and 1 of 15 tops were new or over 0.05 eV lower."], "sites": [{"site_under_the_outermost_atoms_Å": 0.0, "the_guest_lies": "in the site", "formation_energy_eV": {"rev-vdW-DF2": -0.05, "RPBE": -0.14, "BEEF-vdW": -0.18, "r²SCAN+rVV10": 0.02, "range": "0.20 eV, of values near zero", "signs": "too near zero to tell"}, "energy_over_that_at_4.7_Å_eV": {"rev-vdW-DF2": -0.03, "RPBE": -0.07, "BEEF-vdW": -0.08, "r²SCAN+rVV10": 0.0, "range": "0.08 eV, of values near zero", "signs": "too near zero to tell"}, "in_rev-vdW-DF2": {"move_off_the_site_Å": 0.76, "height_over_the_clean_face's_outermost_atoms_Å": -0.51, "nearest_neighbours_Å": {"Al": [2.38, 2.38, 2.44, 2.51, 2.52], "Cu": [2.5, 2.66]}, "bader_charge_e": -1.64, "largest_move_of_a_film_atom_Å": 0.6, "it_and_its_neighbours_Å": "Ni 0.00 0.00 -0.51; Al 2.29 -0.19 0.07; Al 0.81 1.20 -2.40; Al 0.80 -1.56 -2.20; Cu -1.36 2.04 -0.98; Al 0.84 2.26 0.21; Al -1.93 -0.19 -2.11; Cu -1.25 -2.33 -0.85"}}, {"site_under_the_outermost_atoms_Å": 2.3, "the_guest_lies": "in the site", "formation_energy_eV": {"rev-vdW-DF2": -0.12, "RPBE": -0.15, "BEEF-vdW": -0.18, "r²SCAN+rVV10": -0.08, "range": "0.10 eV, 75% of their mean size", "signs": "agree"}, "energy_over_that_at_4.7_Å_eV": {"rev-vdW-DF2": -0.09, "RPBE": -0.09, "BEEF-vdW": -0.08, "r²SCAN+rVV10": -0.1, "range": "0.02 eV, of values near zero", "signs": "agree"}, "in_rev-vdW-DF2": {"move_off_the_site_Å": 0.37, "height_over_the_clean_face's_outermost_atoms_Å": -2.57, "nearest_neighbours_Å": {"Al": [2.43, 2.6, 2.69, 2.7, 2.74], "Cu": [2.58, 2.59, 2.84, 2.86]}, "bader_charge_e": -0.89, "largest_move_of_a_film_atom_Å": 0.45, "it_and_its_neighbours_Å": "Ni 0.00 0.00 -2.57; Al 2.41 0.01 -2.30; Cu -1.00 -2.19 -3.50; Cu -0.99 2.20 -3.49; Al -1.67 0.00 -4.56; Al 1.10 -1.34 -4.63; Al 1.10 1.35 -4.63; Al -1.53 0.01 -0.30; Cu -0.99 -2.21 -1.07; Cu -0.99 2.22 -1.07"}}, {"site_under_the_outermost_atoms_Å": 4.7, "the_guest_lies": "in the site", "formation_energy_eV": {"rev-vdW-DF2": -0.03, "RPBE": -0.07, "BEEF-vdW": -0.1, "r²SCAN+rVV10": 0.02, "range": "0.12 eV, of values near zero", "signs": "too near zero to tell"}, "in_rev-vdW-DF2": {"move_off_the_site_Å": 0.13, "height_over_the_clean_face's_outermost_atoms_Å": -4.64, "nearest_neighbours_Å": {"Al": [2.47, 2.67, 2.76, 2.87, 2.87], "Cu": [2.62, 2.62, 2.66, 2.66]}, "bader_charge_e": -0.68, "largest_move_of_a_film_atom_Å": 0.22, "it_and_its_neighbours_Å": "Ni 0.00 0.00 -4.64; Al -2.47 0.00 -4.73; Cu 0.89 -2.18 -3.51; Cu 0.88 2.19 -3.51; Cu 0.87 -2.18 -5.90; Cu 0.86 2.18 -5.90; Al 1.57 0.00 -2.48; Al 1.53 0.00 -6.94; Al -1.21 -1.32 -2.40; Al -1.21 1.32 -2.40"}}], "run_times": ["rev-vdW-DF2 single points on a crystal at several volumes in VASP, 3 runs (1 to 6 atoms): 356 to 532 s each on 16 vCPUs (AMD EPYC).", "RPBE single points on a crystal at several volumes in VASP, 3 runs (1 to 6 atoms): 19 to 125 s each on 16 vCPUs (AMD EPYC).", "BEEF-vdW single points on a crystal at several volumes in VASP, 3 runs (1 to 6 atoms): 347 to 625 s each on 16 vCPUs (AMD EPYC).", "r²SCAN+rVV10 single points on a crystal at several volumes in VASP, 3 runs (1 to 6 atoms): 100 to 693 s each on 16 vCPUs (AMD EPYC).", "a search with the learned potential PET-MAD, 4 runs (68 atoms): 47 to 86 s each on 16 vCPUs (AMD EPYC, Intel Xeon).", "rev-vdW-DF2 relaxation of a slab in VASP, with the learned potential PET-MAD choosing the steps, 7 runs (68 atoms): 719 to 1,218 s each on 16 vCPUs (AMD EPYC, Intel Xeon).", "rev-vdW-DF2 single point on a slab in VASP, with Bader's charges by critic2, 4 runs (68 atoms): 329 to 954 s each on 16 vCPUs (AMD EPYC).", "RPBE, BEEF-vdW and r²SCAN+rVV10 single points on a slab in VASP, 4 runs (68 atoms): 2,017 to 3,272 s each on 16 vCPUs (AMD EPYC, Intel Xeon).", "rev-vdW-DF2 test for spin in VASP, 4 runs (68 atoms): 1,202 to 2,093 s each on 16 vCPUs (AMD EPYC, Intel Xeon)."]}